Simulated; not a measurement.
{"formula": "BiPO4", "space_group": "I4_1/amd", "property": "spin–orbit splittings at the band edges", "method": {"name": "r²SCAN with spin–orbit coupling", "program": "dft", "known_error": "In our tests on 11 semiconductors with no atom heavier than tellurium, r²SCAN's split-off energies were typically 5% under the measured ones (in Carrier and Wei, arXiv:cond-mat/0403409), while its gaps are usually too narrow, and its spin splittings have had only one test against measurement (Sakano et al., arXiv:1205.3005)."}, "notes": ["The bands, and so the gap, were made self-consistent with spin–orbit coupling, with no atom moved.", "The crystal has an inversion, which with time reversal keeps every level twofold, so no band's spins are split.", "Coordinates of k are in the reciprocal axes of the conventional cell.", "The remaining notes are on the crystal's structure and ground state.", "With spin–orbit coupling a gap in r²SCAN is usually too narrow, so it needn't be nearer the real one than the gap without."], "caution": "The crystal's structure or ground state is in some doubt; see the notes after the results.", "values": {"r²SCAN_gap_without_the_coupling_eV": 5.08, "r²SCAN_gap_with_the_coupling_eV": 4.08, "valence_top_at": "near k = (0.44, 0.44, 0.54)", "conduction_bottom_at": "zone-boundary point k = (0.5, 0.5, 0.5)", "valence_spin_splitting_meV": 0, "valence_spin_splitting_coefficient_α_eV_Å": 0, "conduction_spin_splitting_meV": 0, "conduction_spin_splitting_coefficient_α_eV_Å": 0}, "measured": ["Measured on BiPO4 (P21/c): band gap 3.92 eV (powder, diffuse reflectance).", "Measured on BiPO4 (phase not stated): band gap 4.2 eV (approximate value)."], "structure": {"origin_choice": 2, "cell": {"a": 7.115, "c": 6.2}, "sites": [["Bi", "4a", 0, 0.75, 0.125], ["P", "4b", 0, 0.25, 0.375], ["O", "16h", 0, 0.0796, 0.2203]], "relaxed_in": "r²SCAN", "starting_structure": "a calculated one from the Alexandria database"}, "ground_state": {"method": "r²SCAN", "program": "dft", "energy_above_hull_meV_per_atom": 31, "magnetic_order": "none"}, "notes_on_the_results": {"notes": ["Without the coupling, neither edge is a threefold level that lies clear of the other bands, so no split-off energy is given.", "The remaining notes are on the crystal's structure and ground state.", "The crystal lies 31 meV per atom above another structure of this formula, one from the Materials Project in space group P2_1/c.", "Without spin–orbit coupling, a wide gap in r²SCAN of an oxide of Bi is typically within about 10% of the measured edge of absorption."]}, "run_times": {"this_property": ["r²SCAN+SOC single point with band energies (12 atoms, 4×4×4 k-mesh, with a search for the band edges over many further k-points): 6 s on 16 vCPUs (AMD EPYC)."]}}